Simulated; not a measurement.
{"formula": "AuInCr4S8", "space_group": "F-43m", "property": "band gap and magnetic moments under pressure", "method": {"name": "r²SCAN, from cells of slightly less and more volume with the shape and atoms relaxed, at 0 K", "program": "dft", "known_error": "In our tests of r²SCAN on nine mostly stiff crystals without moments, the gap's dE/d ln V was on average 1.0 eV from the measured one and its dE/dP 7 meV per GPa, though a soft crystal's error per GPa can be many times that, and those tests say nothing of a magnet's slopes."}, "notes": ["The slopes leave out spin–orbit coupling, which can change them.", "The remaining notes are on the crystal's structure and ground state.", "r²SCAN can choose the wrong magnetic order, or give one to a crystal that really has none."], "caution": "The crystal's structure or ground state is in some doubt; see the notes after the results.", "structure": {"cell": {"a": 10.216}, "sites": [["Au", "4a", 0, 0, 0], ["In", "4c", 0.25, 0.25, 0.25], ["Cr", "16e", 0.6288, 0.6288, 0.6288], ["S", "16e", 0.3891, 0.3891, 0.3891], ["S", "16e", 0.8614, 0.8614, 0.8614]], "relaxed_in": "r²SCAN", "starting_structure": "a guess, made by putting other elements into another crystal's structure, and relaxing or resizing it with learned potentials"}, "values": {"gap_slope_with_pressure_meV_per_GPa": -23.7, "gap_slope_with_log_volume_eV": 2.21, "least_direct_gap_slope_with_log_volume_eV": 2.21, "log_moment_slope_with_log_volume": 0.42, "hydrostatic_bulk_modulus_GPa": 93.3}, "ground_state": {"method": "r²SCAN", "program": "dft", "energy_above_hull_meV_per_atom": 0, "band_gap_eV": 0.38, "band_gap_with_spin_orbit_eV": 0.33, "magnetic_order": "ferromagnetic"}, "notes_on_the_results": {"notes": ["With 1% less and more volume (steps of 0.01 in ln V), and the shape and atoms relaxed, in the same magnetic order, the pressure changes by +0.96 and −0.91 GPa, which is a bulk modulus of 93.3 GPa.", "The r²SCAN gap changes by −24 meV when squeezed and by +20 meV when stretched, so dE/d ln V is 2.21 eV and dE/dP is −23.7 meV per GPa.", "The gap stays direct, so the least direct gap has nearly the same slope.", "The integral of the spin density's size, which is 0.98 μB per atom, changes by −0.42% when squeezed and by +0.42% when stretched, so d ln m/d ln V is 0.42. The net moment doesn't change.", "The remaining notes are on the crystal's structure and ground state.", "The gap depends on the magnetic order: on the k-points of the final runs in r²SCAN, an order with opposed spins at +5.5 meV per Cr has a gap about 0.8 eV wider than the given order's.", "Without a U, the gap in r²SCAN of a compound with moments on an open d shell can be several times too narrow."]}, "run_times": {"this_property": ["r²SCAN relaxation in a fixed cell, 3 runs (14 atoms, 5×5×5 k-mesh, spin-polarised): from 14 s (1 step) to 16 s (3 steps) on 16 vCPUs (AMD EPYC), summing to 45 s.", "r²SCAN single point with band energies, 3 runs (14 atoms, 5×5×5 k-mesh, spin-polarised): from 30 s to 34 s (both of those: bands at 9 k-points) on 4 vCPUs (AMD EPYC), summing to 96 s.", "Together these used 18 vCPU-minutes."]}}